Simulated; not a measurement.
{"formula": "Sc4FeSb", "space_group": "C2/c", "property": "magnetic ordering temperature, exchange couplings and magnons", "method": {"name": "r²SCAN linear response, with a classical Monte Carlo", "program": "The DFT code and UppASD 6.0.2"}, "notes": ["The spins are turned slightly, with all the electrons free to relax, and the energy is mapped on E = −Σ J e·e over pairs of unit vectors, so a positive J favours parallel spins.", "The response is on a k-mesh of 350 points, with 132 empty bands and a smearing of 0.1 eV.", "The Curie–Weiss temperature is much rougher than an ordering temperature, and can have the wrong sign where couplings compete.", "A coupling's neighbours are the number of such pairs that an atom of its first site has, on average.", "An element's sites are numbered as they come in the structure.", "The values leave out spin–orbit coupling.", "The remaining notes are on the crystal's structure and ground state.", "r²SCAN puts the magnetic metals Cr, Fe and Co too low in energy beside many of their compounds, so one that has been made can seem unstable, most of all where that element is among its competing phases.", "r²SCAN can give a metal moments that are too large, or that the real one lacks, and can choose the wrong order."], "caution": "Some of these results are doubtful; see the notes after them.", "values": {"curie_temperature_K": 277, "mean_field_temperature_K": 571, "curie_weiss_temperature_K": 571, "model_keeps_the_order": true, "magnon_bandwidth_meV": 236, "mean_spins_within_spheres_μB": {"Fe": 2.0}, "chief_couplings": [{"pair": "Fe–Fe", "distance_Å": 2.76, "neighbours": 2, "J_meV": 49.0}, {"pair": "Fe–Fe", "distance_Å": 5.52, "neighbours": 2, "J_meV": 12.4}, {"pair": "Fe–Fe", "distance_Å": 7.43, "neighbours": 2, "J_meV": -1.5}, {"pair": "Fe–Fe", "distance_Å": 7.43, "neighbours": 2, "J_meV": -1.1}, {"pair": "Fe–Fe", "distance_Å": 7.63, "neighbours": 2, "J_meV": 3.5}, {"pair": "Fe–Fe", "distance_Å": 8.25, "neighbours": 2, "J_meV": 4.3}, {"pair": "Fe–Fe", "distance_Å": 8.32, "neighbours": 4, "J_meV": 1.6}]}, "structure": {"cell": {"a": 8.254, "b": 12.534, "c": 5.522, "beta": 112.66}, "sites": [["Sc", "8f", 0.1082, 0.1699, 0.0658], ["Sc", "8f", 0.2201, 0.4267, 0.3508], ["Fe", "4e", 0, -0.0001, 0.25], ["Sb", "4e", 0, 0.627, 0.25]], "relaxed_in": "r²SCAN", "starting_structure": "a calculated one from the Alexandria database"}, "ground_state": {"method": "r²SCAN", "program": "dft", "energy_above_hull_meV_per_atom": 80, "magnetic_order": "ferrimagnetic"}, "notes_on_the_results": {"notes": ["In this calculation it is a metal. The moments on Sc1 (0.32 μB) and Sc2 (0.38 μB) count as induced, and not as spins.", "All of one atom's couplings add up to: Fe +148 meV. The model fades them out between 7 and 14 Å, and each sum is of the faded ones, though the chief couplings are given whole.", "In the model this order is stable against every small turn, so no spiral, canting or other order lies lower.", "In one direction its order has next to no stiffness, since its layers or chains are hardly coupled or since couplings cancel, and a lone layer or chain of such spins never quite orders. So the Monte Carlo's figure is only an estimate: the temperature at which the order spreads across the finite sample that was simulated, or across one of its layers. Whether and where the real crystal orders would depend on its anisotropy and on quantum fluctuations, which are left out.", "The magnons are from linear spin-wave theory without anisotropy, and the stiffness D of ħω = Dq² is 609 meV Å², the geometric mean of three principal values that run from 61 to 2400. That is an exchange stiffness A of 1.5 pJ/m. The stiffness is for the crystal's own net moment, which is 0.41 times the sum of the model's spins. With the two so far apart, neither stiffness is given as a value. The higher magnons would be broadened by the electrons' spin flips."]}, "run_times": {"this_property": ["r²SCAN single point (12 atoms, 60 k-points, spin-polarised, light settings): 25 s on 4 vCPUs (AMD EPYC).", "r²SCAN single point with exchange couplings (12 atoms, 350 k-points, spin-polarised): 45 min on 16 vCPUs (AMD EPYC).", "UppASD, classical Heisenberg Monte Carlo temperature scan with the model's ground state and spin waves (2 spins and 86 couplings per cell, supercells of some thousands of spins): 27 s on 16 vCPUs (AMD EPYC).", "Together these used 12 vCPU-hours."]}}